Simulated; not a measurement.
{"fragment": "Al(C2H5)3", "formula": "AlC6H15", "covered_by": "Sc*, 12 in the cell, or 10.3 a nm²", "face": "Al₃Sc(111)", "about": "Part of a network of reactions for the thermal atomic layer deposition of Al3Sc on itself. The slab was cut from the crystal at rev-vdW-DF2's lattice (a = 4.094 Å), and is 7.3 Å thick, with its lowest 50% of atoms held and Al and Sc outermost. In rev-vdW-DF2 it had the lowest surface energy of 9 endings of 5 low-index faces that aren't polar, each in its smallest cell, at chemical potentials midway between those of the film's equilibria with its two neighbouring solids. In rev-vdW-DF2's tests of this slab with Cl, CO and an adatom, a finer k-mesh than the energies' moved an energy of adsorption by up to 0.03 eV (2.3%), a wider cell (where the site was the same) by 0.04 eV (2.8%), and more held layers by 0.11 eV (7.6%), where the percentages are of those energies' mean size.", "method": "Plane-wave PAW DFT in our DFT code. rev-vdW-DF2 made the structures and vibrations, from starts that learned potentials proposed, and r²SCAN+rVV10, optB88-vdW and RPBE are single points on those structures. optB88-vdW is close kin to rev-vdW-DF2, so their agreement shows little. RPBE has no dispersion, so it binds large fragments too weakly, to the slab and to each other. A star marks what is adsorbed. Energies are electronic, with no zero-point energy unless they say so. PET-MAD ran with D3 dispersion. The slab is Al48Sc16, with its lowest 32 atoms held, in a cell of 1.16 nm² by 27.5 Å, with a dipole correction. Its k-mesh is 2×2 shifted for structures and 3×3 shifted for energies, which are extrapolated from a Gaussian smearing of 0.2 eV. Each energy had a search for lower electronic states. rev-vdW-DF2's also tested for a magnet, and the other methods have spin only where it found one. But r²SCAN+rVV10, which favours magnets, was tried with spin on this layer in any case. In a bond or a structure the slab's atoms are marked (s) and the layer's (l), and z is from the slab's highest atom under the layer alone. Atoms count as bonded within 1.22 times the sum of their covalent radii plus 0.1 Å, and hollows of different stacking aren't told apart. Wavenumbers are with the slab held still, so by the reduced mass the stretch of a bond to one of its atoms is too low, by up to about half where that atom is much the lighter. The layer is held still too, so the stretch of a heavy atom's bond to one of its light atoms can be several times too low. The layer serves as the surface. Its atoms stay near their places in the lowest arrangement found in which all touch the slab, and none of the slab's moves by over about 1.8 Å. Each energy is taken against that layer alone. Whatever the equation names is added to the whole layer. Whether such a layer would form, or last at a process's temperature, isn't tested here.", "the_layer_alone_in_rev-vdW-DF2": {"copies_by_their_bonds": {"Sc to 3 Al": 8, "Sc to 1 Sc": 4}, "contacts_of_bonding_length_between_copies": {"Sc–Sc": 36}}, "known_errors": ["Against 9 binding energies of H, O and small molecules on Ru, Rh and Ir, derived from measurements, the mean absolute error was 0.33 eV (29% of the mean size) in rev-vdW-DF2, 0.49 (43%) in r²SCAN+rVV10, 0.33 (29%) in optB88-vdW and 0.29 (25%) in RPBE. In rev-vdW-DF2, all of them were too strong. RPBE's error is mostly that of NH₃ and two alkanes, which it binds too weakly or not at all. In rev-vdW-DF2, 7 differences between them of over 0.2 eV (0.61 on average) were 25% off, and 100% had the right sign. So rev-vdW-DF2 missed our pass mark (0.2 eV and 25%, with differences under 50% off and 85% right in sign). Trends between faces are barely tested. No measured case had a halogen, a precursor or a large ligand, or was on Mo or a compound.", "In all 26 whole reactions that were checked against tabulated enthalpies (of metal halides, carbonyls and RuO₄), all four methods put the way from the gaseous precursor to the film too far uphill, by a mean 1.6 to 1.9 eV a molecule (47% to 57% of the mean size). Their spread doesn't show this error, and how it's shared among the steps is unknown.", "That check is of clean faces. Among spectators only two values were checked, water's binding among O on Ru and CO's barrier to burning among O on Rh (with 0.44 of a layer, against the measured 0.5), and the mean absolute error was 0.18 eV (20% of the mean size) in rev-vdW-DF2, 0.33 (37%) in r²SCAN+rVV10, 0.18 (21%) in optB88-vdW and 0.27 (30%) in RPBE. These are too few for a pass.", "A lower arrangement may exist. A fragment that is no step's reactant has seldom had such a start.", "Of 161 random states and tops on covered faces, a search twice as long from another seed found one lower by over 0.1 eV for 29 (18%), by 1.12 eV at most, and only a higher one for 25. It found one for 1 of the 2 that had none.", "In 14 random cases with no spin in the narrower cells, VASP's r²SCAN+rVV10 gave the saddles' heights over their two ends within 0.008 eV of this program's on average (1.0% of their mean size), and 0.04 eV at worst."], "search": "The learned potential PET-MAD relaxed 112 starts, and then 96 changes to the lowest. The starts brought the free molecule down onto the layer, and as that could bond its centre to the surface, 72 more were docked. Another learned potential relaxed the lowest again, with more starts. DFT relaxed 3 of the proposed structures.", "reaction": "Al(C2H5)3(g) → Al(C2H5)3*", "its_energy_eV": {"covered": {"rev-vdW-DF2": -2.92, "r²SCAN+rVV10": -3.29, "optB88-vdW": -2.95, "RPBE": -1.77, "range": "1.52 eV, 56% of their mean size (0.37 eV without RPBE)", "signs": "agree"}, "clean": {"rev-vdW-DF2": -1.43, "r²SCAN+rVV10": -1.47, "optB88-vdW": -1.49, "RPBE": -0.05}}, "rise_from_the_clean_face_eV": {"rev-vdW-DF2": -1.49, "r²SCAN+rVV10": -1.83, "optB88-vdW": -1.46, "RPBE": -1.72, "range": "0.37 eV, 23% of their mean size (0.37 eV without RPBE)", "signs": "agree"}, "in_rev-vdW-DF2": {"bonded": "Al to 4 Sc; C to 1 Sc (×6); H to 1 Sc (×6)", "bonded_on_the_clean_face": "Al to 2 Al and 1 Sc; C to 1 Sc; H to 1 Sc", "bonds_to_the_slab_Å": {"Al1–Sc(l)": [2.75, 2.87, 2.87, 2.87], "C2–Sc(l)": [2.33], "H3–Sc(l)": [2.27], "C5–Sc(l)": [2.72], "H7–Sc(l)": [2.29], "C9–Sc(l)": [2.33], "H10–Sc(l)": [2.26], "C12–Sc(l)": [2.72], "H15–Sc(l)": [2.29], "C16–Sc(l)": [2.33], "H18–Sc(l)": [2.26], "C19–Sc(l)": [2.72], "H21–Sc(l)": [2.29]}, "own_bonds_Å": {"Al1–C2": 2.18, "C2–C5": 1.53, "Al1–C9": 2.18, "C9–C12": 1.53, "Al1–C16": 2.18, "C16–C19": 1.53}, "bader_charge_e": -1.9, "bader_charges_e": {"Al1": 0.54, "C2": -0.66, "C5": -0.03, "C9": -0.66, "C12": -0.03, "C16": -0.66, "C19": -0.03}, "work_function_eV": {"the_layer_alone": 3.72, "with_it": 2.87}, "wavenumbers_cm-1": "66 77 83 119 122 144 168 171 188 202 211 213 266 266 271 297 298 311 417 418 418 544 546 609 855 856 860 913 914 915 965 968 969 1129 1129 1131 1182 1182 1187 1386 1387 1388 1391 1392 1393 1417 1418 1424 1472 1473 1474 2674 2677 2679 2721 2723 2723 2941 2943 2945 2951 2953 2956 3005 3005 3006", "structure_Å": "Al1 0.00 0.00 4.73; C2 -0.16 1.89 5.79; H3 -1.08 2.51 5.58; H4 -0.46 1.37 6.72; C5 1.05 2.78 6.08; H6 1.89 2.18 6.46; H7 1.49 3.29 5.18; H8 0.84 3.60 6.79; C9 -1.56 -1.09 5.79; H10 -1.63 -2.20 5.59; H11 -0.97 -1.07 6.72; C12 -2.94 -0.48 6.06; H13 -3.55 -1.07 6.77; H14 -2.85 0.55 6.43; H15 -3.59 -0.38 5.15; C16 1.72 -0.81 5.80; H17 1.40 -0.30 6.73; H18 2.71 -0.32 5.60; C19 1.88 -2.30 6.07; H20 2.69 -2.54 6.79; H21 2.11 -2.93 5.16; H22 0.94 -2.74 6.45; Sc(l) 0.01 0.00 1.98; Sc(l) -2.25 -1.37 3.58; Sc(l) 2.30 -1.28 3.59; Sc(l) -0.02 2.63 3.58"}, "doubts": ["Some of these results are doubtful; see the notes after them."], "notes_on_the_results": {"doubts": ["Al(C2H5)3* moves an atom of the slab or the layer by 0.99 Å, so it doesn't simply lie on the face as that was cut.", "The layer alone has a moment in r²SCAN+rVV10 that differs from rev-vdW-DF2's by over 2 μB, so that energy may include the slab's own magnetism."]}, "run_times": ["a search for a fragment's layers with the learned potential PET-MAD (84 atoms): 1,214 s on 16 vCPUs (AMD EPYC).", "anneals by molecular dynamics, and relaxations with a learned potential, and not DFT (76 atoms): 94 s on one shared H100.", "relaxations with a learned potential, and not DFT, 2 runs (76 to 98 atoms): 1 to 29 s each on one shared H100.", "rev-vdW-DF2 relaxation of a slab in our DFT code, 8 runs (76 to 98 atoms): 69 to 318 s each on 16 vCPUs (AMD EPYC).", "rev-vdW-DF2 single point on a slab in our DFT code, with a search for lower electronic states, 5 runs (76 to 98 atoms): 24 to 715 s each on 16 vCPUs (AMD EPYC, Intel Xeon).", "a search for a fragment's poses with the learned potential PET-MAD (98 atoms): 1,913 s on 16 vCPUs (Intel Xeon).", "r²SCAN+rVV10 single point on a slab in our DFT code, with a search for lower electronic states, 4 runs (76 to 98 atoms): 164 to 2,993 s each on 16 vCPUs (AMD EPYC, Intel Xeon).", "optB88-vdW single point on a slab in our DFT code, with a search for lower electronic states, 2 runs (76 to 98 atoms): 48 to 169 s each on 16 vCPUs (AMD EPYC, Intel Xeon).", "RPBE single point on a slab in our DFT code, with a search for lower electronic states, 2 runs (76 to 98 atoms): 40 to 55 s each on 16 vCPUs (AMD EPYC, Intel Xeon).", "rev-vdW-DF2 force constants of an adsorbate by finite differences in our DFT code, 4 runs (98 atoms): 357 to 519 s each on 16 vCPUs (AMD EPYC, Intel Xeon)."]}